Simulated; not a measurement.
{"material": "amorphous SiO₂/largely crystalline HfO₂ with an oxide layer of 50% Nb and 50% W", "family": "dipole layers between amorphous silica and largely crystalline hafnia", "design": {"dopant": "W", "codopant": "Nb", "share": 50}, "added_cations_1e14_per_cm2": {"Nb": 3.63, "W": 3.63}, "method": "Learned potentials made this structure. NEP89 quenched the two films, and PET-MAD relaxed them, and then, with every mass set to 25 u, melted the middle of the stack at 5000 K, held it at 3200 K for 4.5 ps, cooled it to 1400 K in 9 ps and then to 100 K, and relaxed it. r²SCAN in our DFT code at 500 eV (PAW, Γ point, dipole correction) then relaxed it for up to 12 steps, towards 0.12 eV/Å. Atoms tagged 0 stayed where the potentials put them, and those tagged 2 moved as one body. The undoped stacks' and crystalline oxides' values were calculated beforehand in our DFT code, with the same PAW files. A threshold shift is the vacuum step of a blank, which is the same stack with a layer of HfO₂, less this stack's.", "check_against_measurements": {"summary": "This method missed its check against measured shifts twice. At first, against the stack with no layer, only three of La, Al, Y, Mg and Sc had the right sign, where four were asked. The blank was brought in after that, and Ti, Ta, Sr and three lanthanides were tried, the last with Y standing in for them in the melt. Differences between layers were then 0.32 V off (root mean square), where 0.25 was allowed and predicting no change gives 0.44. Against the blank, ten of the 11 shifts were too negative, and two of the three measured as positive weren't reproduced. The most negative shift was about twice the largest reported for it, and for the four new elements with negative measured shifts, differences were no better than predicting none. So the check supports a large change's direction, and not its size. Most measured doses are unknown, and two values are inferred from abstracts. The other elements, and the gap, thickness and energy, are unchecked.", "properties": {"threshold shift": {"bar": "missed, with differences between layers 0.32 V off, where 0.25 was allowed and predicting no change gives 0.44, and two of three measured positive shifts not reproduced", "least_change_taken_as_resolved": "0.75 V"}}}, "limits": "There is no silicon channel, gate metal or fixed charge, and the layer was put at the interface by hand. The potentials have no explicit long-range electrostatics. PET-MAD's energies favour large dipoles more than r²SCAN's do, so it probably exaggerates differences between layers. The slab's free faces can set its gap. The melt's height is fixed by an assumed volume for each oxide, which the added thickness mostly repeats.", "zero_of_the_shifts": "The blank only adds HfO₂ to HfO₂, which should shift nothing, yet its vacuum step lies 0.26 ± 0.05 V from that of the stack with no layer, for an unknown cause. So the zero of these shifts is unsure by about that much, and those from the blank were mostly more negative than the measured ones. This layer's mean shift is negative from the blank and positive from the stack with no layer, so the calculation doesn't show which way it moves a threshold.", "cells": 125, "threshold_shift_V": {"mean": -0.251, "standard_error": 0.067}, "added_thickness_angstrom": {"mean": 3.891, "standard_error": 0.025}, "slab_gap_r2SCAN_plus_HSE06_opening_eV": {"mean": 3.856, "standard_error": 0.038}, "energy_per_cation_from_crystalline_oxide_eV": {"mean": 0.114, "standard_error": 0.03}, "single_cells_shifts_V": [-0.26, 0.12, 0.0, 0.22, -0.91, -1.52, 0.05, -1.89, -0.18, -1.12, -0.17, 0.43, -0.29, -2.31, 0.02, -0.71, -1.23, 0.7, 0.14, -0.88, 0.25, 0.67, -0.34, -0.38, 0.33, -0.5, -0.42, 0.02, 0.32, 0.09, -1.28, -0.74, -0.91, 2.4, -0.16, -0.55, -1.28, -0.2, -0.57, -0.89, -0.87, -1.29, -1.18, 0.91, 0.63, 0.54, 0.72, -0.72, -0.62, -0.09, -1.43, 0.11, -0.34, -0.16, -0.47, -0.12, 0.06, -0.24, 0.45, -1.0, -0.01, -0.42, -1.03, -1.2, 0.84, -1.16, -0.15, 0.82, 0.35, 0.91, 0.22, 0.22, -0.76, 1.12, -0.02, -1.32, -0.98, -1.1, -1.72, 1.14, -1.03, -1.06, -0.56, 0.53, 1.13, 0.03, -0.44, -1.34, -0.12, -0.04, -0.22, 0.59, -0.15, 0.59, -0.46, 0.02, -0.01, -0.75, -1.12, -0.91, 0.1, -1.27, 0.25, 0.32, -0.44, -0.37, -0.02, -1.57, -0.32, -0.62, -0.99, -0.08, 0.2, -0.06, 0.13, -0.21, 0.85, 0.54, -0.19, 1.06, -1.5, 0.0, 0.72, 0.52, 0.17], "report": "Means over 125 cells, each ± its standard error. Learned potentials melted, quenched and relaxed them, and r²SCAN relaxed their middles further.\nLeft out: 3 because the gap was under 0.2 eV.\nThreshold shift from the blank: −0.25 ± 0.07 V. Single cells scatter by 0.75 V, with quartiles of −0.87, −0.17 and +0.22 V.\nThat is a dipole of −0.09 ± 0.02 D for each added cation, counted positive where the hafnia's side is positive.\nFrom the stack with no layer, the shift would be +0.01 ± 0.07 V. The check against measurements didn't settle which zero is better.\nFormal ionic charges on the same atoms, with no electronic screening, would give −0.35 ± 0.38 V from the blank.\nIn 4 of the cells, HSE06 at fixed atoms moves the shift by −0.02 ± 0.03 V. That isn't included.\nNo measured shift was compared for Nb.\nNo measured shift was compared for W.\nNb: effective coordination number 4.7, with Nb–O bonds of 1.92 Å. Of its oxygens, 19% also bind Si and 51% Hf. Its depths have a standard deviation of 2.1 Å.\nW: effective coordination number 4.5, with W–O bonds of 1.83 Å. Of its oxygens, 14% also bind Si and 48% Hf. Its depths have a standard deviation of 1.8 Å.\nAgainst the stack with no layer, Si–O–Si bridges change by +0.5 ± 0.2 a cell, and oxygens on just one Si by −0.9 ± 0.3. Against the blank, whose HfO₂ itself opens about two bridges, they change by +2.6 ± 0.2 and −5.0 ± 0.3.\nThickness added to the stack with no layer: +3.89 ± 0.03 Å. The melt was held 3.67 Å taller, by an assumed 50.5 Å³ for each added cation with its oxygen, so this thickness mostly repeats an input.\nGap of the whole slab: 3.86 ± 0.04 eV, against 5.09 in the blank. It is r²SCAN's mean of 2.80 eV, plus the 1.05 eV that HSE06 adds in 4 of the cells.\nIn r²SCAN the highest filled state lies 95% on O, with 43% in the two unmelted outer layers. In r²SCAN the lowest empty state lies 39% on W, 36% on O, 21% on Nb, with 0% in the two unmelted outer layers. A state's shares are as our DFT code divides it among the atoms, and another division would give other shares.\nEnergy to take in a cation from Nb₂O₅ (space group 15, relaxed in r²SCAN in VASP) and WO₃ (space group 14, relaxed in r²SCAN in VASP): +0.11 ± 0.03 eV. It includes what the fast quench leaves in the glass.\nr²SCAN's root mean square force on the melted atoms was 0.18 eV/Å before it relaxed them. The largest force left in a cell has a median of 0.10 eV/Å, and is at most 4.35.", "run_times": ["melt and quench of 2 cells with the learned potential PET-MAD, 64 runs (174 atoms): 2,181 to 5,642 s each on 4 vCPUs (AMD EPYC, Intel Xeon).", "r²SCAN relaxation in our DFT code, 128 runs (174 atoms): 111 to 949 s each on 16 vCPUs (AMD EPYC, Intel Xeon).", "HSE06 single point in our DFT code, 4 runs (174 atoms): 442 to 530 s each on 16 vCPUs (AMD EPYC)."]}